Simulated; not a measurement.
{"formula": "Sb2Se3", "space_group": "Pnma", "property": "point defect", "of": {"defect": "Y on Sb's site", "site": ["Sb", "4c", 0.0302, 0.25, 0.1709]}, "method": {"name": "HSE06 supercell at one k-point, with the atoms relaxed from where r²SCAN+rVV10 left them after a search in PBEsol, and corrected for its size, with r²SCAN+rVV10's changes of energy in a larger supercell of 120 atoms", "program": "VASP 6.6.1, with our DFT code for the band gap and the permittivities, and pydefect 0.10.1 for the correction", "known_error": "This sort of defect wasn't checked systematically, but donors' levels deeper than 0.1 eV were 0.3 eV from measured ones on average, and anion vacancies' 0.5 eV; those tests had no larger supercell and no relaxation in the hybrid. This method failed a later check on impurities of many sorts, though it would have passed without the cases in Ge. It missed 11 of 52 measured levels, and we allowed at most a fifth. With each missed one put at a band edge, it was off by 17% of the gap on average, and a guess of mid-gap by 24%. That leaves out 54 more, which it hadn't settled or hadn't been run for. Of the 33 in hosts other than Ge it missed 2, and was off by 9%, against that guess's 24%."}, "notes": ["The remaining notes are on the crystal's structure and ground state.", "Without spin–orbit coupling, a narrow gap in r²SCAN+rVV10 of a compound of Sb, Te, Hg or Tl can be too wide as well as too narrow."], "caution": "Some of these results are doubtful; see the notes after them.", "values": {"host_band_gap_eV": 1.45, "stable_charges": null, "transition_levels": [{"charges": "+2/0", "above_valence_band_eV": 0.35, "below_conduction_band_eV": 1.09}, {"charges": "0/-2", "above_valence_band_eV": null, "below_conduction_band_eV": null}]}, "structure": {"cell": {"a": 12.011, "b": 3.989, "c": 11.603}, "sites": [["Sb", "4c", 0.0302, 0.25, 0.1709], ["Sb", "4c", 0.3552, 0.25, 0.9615], ["Se", "4c", 0.0531, 0.25, 0.6287], ["Se", "4c", 0.2104, 0.25, 0.306], ["Se", "4c", 0.3721, 0.25, 0.5542]], "relaxed_in": "r²SCAN+rVV10", "starting_structure": "a measured one from the Crystallography Open Database"}, "ground_state": {"method": "r²SCAN+rVV10", "program": "our DFT code", "energy_above_hull_meV_per_atom": 0, "magnetic_order": "none"}, "notes_on_the_results": {"notes": ["Charges from +2 to −2 were calculated, in a supercell of 60 atoms whose images lie 11.6 Å apart. There, at one mean-value k-point, away from Γ, VASP relaxed 61 defect structures with PBEsol, and then, with r²SCAN+rVV10, the best at each charge that the defect held. A relaxation stops, often at its first step in the second functional, once it is predicted to gain under 4 meV more in the first or 8 meV in the second, and that gain is counted. One that runs out of steps may have up to 50 meV left. The size correction (after Kumagai and Oba) uses a static permittivity of 13 to 111 by axis. Each of two sites of Sb had its own search through the charges. The numbers here are for the site Sb1, on which the defect costs least in r²SCAN+rVV10, to within 0.1 eV, in mid-gap.", "VASP then relaxed the perfect cell and five of the defect's structures in HSE06, on the same lattice but without dispersion forces. The perfect cell's atoms moved by up to 0.05 Å, which gained 0.25 eV, and the defect's structures were given the same moves beforehand. The valence-band top is the perfect cell's highest level, moved by r²SCAN's step from its k-point to the true top. The gap of 1.45 eV is HSE06's by our DFT code on r²SCAN's structure, plus the 0.04 eV by which relaxing widened it at the cell's k-point. These values leave out spin–orbit coupling, which narrows the ground state's gap by 0.08 eV.", "The study in r²SCAN has these doubts. At a charge of −2 the last two electrons are bound hardly more deeply, if at all, than a pair that the perfect crystal holds by itself. So they may well be the host's, and that charge isn't counted. Whether a charge more negative than 0 is stable isn't known, since that turns on an energy that this method can't give. The hybrid started only from its structures, so a level beside a charge of −2 isn't settled here either.", "With r²SCAN+rVV10, VASP also relaxed the states that are stable or nearly so in a larger supercell, of 120 atoms whose images lie 16.7 Å apart, and corrected them likewise. That changed their energies by +0.02 eV at +2, −0.06 eV at +1, −0.04 eV at 0, −0.06 eV at −1 and −0.07 eV at −2. HSE06 wasn't run in that cell, and its energies at those charges are given the same changes.", "As the Fermi level rises through the gap, the defect's charge seems to go from +2 to 0, then −2. (+2/0) lies 0.35 eV above the valence-band top and 1.09 eV below the conduction-band bottom. It takes more than one electron at once (negative U), and there the charge +1 lies 0.28 eV higher. (0/−2) isn't settled, and came out 1.37 eV above the valence-band top and 0.08 eV below the conduction-band bottom. It takes more than one electron at once (negative U), and there the charge −1 lies 0.29 eV higher.", "At a charge of 0, it has 7 Se at 2.86 to 3.44 Å, where Sb had 3 Se at 2.63 to 2.66 Å, and lies 0.4 Å off the site. At a charge of −2, it has 7 Se at 2.84 to 3.45 Å, where Sb had 3 Se at 2.63 to 2.66 Å, and lies 0.5 Å off the site, and 2 Sb atoms have moved 1.0 to 1.1 Å towards the defect's site. At a charge of +2, it has 7 Se at 2.86 to 3.07 Å, where Sb had 3 Se at 2.63 to 2.66 Å, and lies 0.7 Å off the site, and one Se atom has moved 0.9 Å off its site, and two Se have formed a bond of 2.37 Å.", "The defect's own relaxation in HSE06 gained 0.04 eV at +2, 0.02 eV at +1, 0.02 eV at 0, 0.05 eV at −1 and 0.15 eV at −2.", "The following capture's numbers are only for information, and aren't settled, since one of its two states isn't counted as stable. At a charge of +2 the defect can capture an electron from the conduction-band bottom, which frees 0.81 eV. The atoms then move, by 12.1 amu^½ Å in mass-weighted distance, and give 0.91 eV to phonons, which is more than that, so it gives off no light. Of that relaxation, 0.08 eV is the correction for the cell's size, mostly for the ions' polarisation beyond it. The motion and its forces are only those within the cell. By the forces that set off that motion, the phonons' mean energy is 9 meV, and so the Huang–Rhys factor is 100. The two states' parabolas cross 0.00 eV up, which is the classical barrier to capture without light. Any error in HSE06's gap passes into these energies. This capture is at the level (+2/+1), 0.63 eV above the valence-band top and 0.81 eV below the conduction-band bottom. That isn't among the levels above, since the state at a charge of +1 misses being stable by 0.28 eV where it comes nearest. In that state, with one unpaired electron, it has 7 Se at 2.88 to 3.31 Å, where Sb had 3 Se at 2.63 to 2.66 Å, and lies 0.5 Å off the site.", "That near the conduction-band bottom, and at so high a charge, (0/−2) may not lie in the gap at all, given the error of the correction for the cell's size.", "The levels on the other site are only for information, and are from r²SCAN+rVV10's energies in the first supercell, counted from HSE06's valence-band top. On Sb2 it costs 0.10 eV more in mid-gap, and has (+2/0) at 0.20 eV.", "An electron that might trap itself beside it wasn't sought. This Y has its usual valence at a charge of 0, so at −2 the last electrons may be trapped on the host's atoms beside it. This Y has no valence electron left to give once the defect's charge is 0, so at +2 the further holes are on the host's atoms. Only the nearest neighbours are listed, so longer bonds may be left out. An element's sites are numbered in the order in which the structure lists them.", "This defect has no settled list of stable charges in HSE06 or DD-RSH-CAM, so the functionals aren't compared on those, or on whether it has donor or acceptor levels. The one level that can be compared is (+2/0): r²SCAN+rVV10 and HSE06 put it 17% and 24% of the way up their gaps, and differ by 7% of the gap. Levels that aren't settled in HSE06 or DD-RSH-CAM are left out of this comparison, and the functionals may differ more on those. These results aren't independent: each hybrid starts from r²SCAN+rVV10's structures and spins and tries no other charge, and r²SCAN+rVV10 takes HSE06's band edges."]}, "run_times": {"this_property": ["Our DFT code, r²SCAN single point (20 atoms, 20 k-points): 16 s on 4 vCPUs (AMD EPYC).", "Our DFT code, r²SCAN single point (20 atoms, 84 k-points): 13 s on 16 vCPUs (AMD EPYC).", "Our DFT code, r²SCAN single point with band energies, 3 runs (20 atoms, 20 k-points): from 10 s (bands at 41 k-points) to 18 s (bands at 59 k-points) on 16 vCPUs (AMD EPYC), summing to 44 s.", "Our DFT code, r²SCAN single point with band energies (20 atoms, 32 k-points, bands at 4 k-points): 24 s on 4 vCPUs (AMD EPYC).", "Our DFT code, HSE06 single point with band energies (20 atoms, 32 k-points, bands at 4 k-points): 4.3 min on 32 vCPUs (AMD EPYC).", "Our DFT code, r²SCAN DFPT Γ-point phonons, permittivity and Born charges with their ground state (20 atoms, 40 k-points, 240-point k-mesh for the density and further k-points of its own for the field's response): 8.1 min on 16 vCPUs (AMD EPYC).", "Our DFT code, r²SCAN DFPT Γ-point phonons with their ground state (20 atoms, 162 k-points): 3.9 min on 16 vCPUs (AMD EPYC).", "pydefect, finite-size charge corrections, 69 runs: 2 to 4 s each on 4 vCPUs, summing to 3.0 min.", "Its runs, timed or not, include those on the perfect crystal, and the semilocal search for the defect's structures."]}}